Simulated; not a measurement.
{"formula": "Hf2ZrGa", "space_group": "P4/mmm", "property": "Bader charges", "method": {"name": "r²SCAN, with Bader's analysis of the density", "program": "our DFT code", "known_error": "In our tests on over 100 crystals, our DFT code's and VASP's mean charges of an element differed by 0.01 e in the median, and by about 0.3 e at most, in perchlorates, where our DFT code's match a calculation with all the electrons."}, "notes": ["A Bader charge is not an oxidation state: in a salt it's usually smaller, and in an alloy it also counts how the atoms share the space.", "Our own script averages the atoms' charges, and gives any maximum of the density on a bond between two like atoms of a non-metal or metalloid to those atoms.", "Electrons between the atoms, as in an electride, count as an atom's unless the density has a maximum there.", "The values leave out spin–orbit coupling."], "structure": {"cell": {"a": 4.307, "c": 4.318}, "sites": [["Hf", "2e", 0, 0.5, 0.5], ["Zr", "1a", 0, 0, 0], ["Ga", "1c", 0.5, 0.5, 0]], "relaxed_in": "r²SCAN", "starting_structure": "a calculated one from the Alexandria database"}, "values": {"mean_charges_e": {"Hf": 0.41, "Zr": 0.61, "Ga": -1.43}, "mean_basin_volumes_Å3": {"Hf": 19.4, "Zr": 18.0, "Ga": 23.4}}, "ground_state": {"method": "r²SCAN", "program": "our DFT code", "energy_above_hull_meV_per_atom": 93, "magnetic_order": "none"}, "run_times": {"this_property": ["Our DFT code, r²SCAN single point with Bader charges (4 atoms, 2,560 k-points): 24 s on 4 vCPUs (AMD EPYC)."]}}